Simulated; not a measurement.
{"formula": "RbMnSeCl6", "space_group": "P1", "property": "orbital make-up of the electronic states", "method": {"name": "r²SCAN+U+rVV10 (U = 1.7 eV on Mn), with Löwdin's projections of the states", "program": "our DFT code", "known_error": "In our tests on eleven compounds of Cr to Ni, VASP's U, which acts on other orbitals than our DFT code's, gave the d states 1 to 9 points more of the valence edge, in one made the lowest empty state another band's, and moved the d states' centre up by up to 0.4 eV and the anion's p down by up to 0.6 in the five where those were compared, while another choice of orbitals often changes a share by 10 to 60% of itself."}, "notes": ["Our DFT code projects the states on free atoms' orbitals, made orthogonal by Löwdin's method, and our own script averages over energy, so counts and shares are approximate.", "A shell's centre is the mean energy of the middle 80% of its filled states, over all its element's atoms, and its marks are the means around their 10% and 90% points. Its count includes its share of the bonds, so a formally empty shell has one too.", "Energies are from the valence-band top, and states are counted down to −12 eV, or −17 for Rb 4p, Se 4p and Cl 3p. A shell may have gaps between its marks, so its centre is a mean and needn't be a level. Weight in a distant band can pull a mark far out, and the centre too.", "The U lowers the filled states of the shell that it acts on and raises the empty ones, so these figures depend on its size.", "The shares of the highest filled and the lowest empty state are means over any states that are degenerate with them. Those within 0.3 eV can differ, since a flatter band nearby can outweigh that state.", "The rest of the states lies in shells that aren't named, such as most elements' outer s, or in no orbital, as between the atoms. Most metals' empty p shells aren't projected on, so their neighbours' counts and shares take in part of that weight.", "These states are calculated without spin–orbit coupling, which would split Rb 4p and Se 4p.", "The remaining notes are on the crystal's structure and ground state.", "In our tests on five chlorides and bromides, the gap in r²SCAN with a U was up to 1.5 eV too narrow.", "r²SCAN+U+rVV10 can choose the wrong magnetic order, or give one to a crystal that really has none."], "caution": "The crystal's structure or ground state is in some doubt; see the notes after the results.", "values": {"filled_shells": {"Rb 4p": {"electrons_per_atom": 6.0, "centre_eV": -9.96, "lower_mark_eV": -10.0, "upper_mark_eV": -9.9}, "Mn 3d": {"electrons_per_atom": 5.1, "centre_eV": -4.4, "lower_mark_eV": -5.4, "upper_mark_eV": -2.1}, "Se 4p": {"electrons_per_atom": 3.6, "centre_eV": null, "lower_mark_eV": null, "upper_mark_eV": -0.1}, "Cl 3p": {"electrons_per_atom": 5.4, "centre_eV": -2.83, "lower_mark_eV": -5.0, "upper_mark_eV": -1.5}}, "shares_within_0.3_eV_of_the_valence_band_top_percent": {"Se 4p": 64, "Cl 3p": 33, "Mn 3d": 2, "the rest": 2}, "shares_within_0.3_eV_of_the_conduction_band_bottom_percent": {"Cl 3p": 58, "Mn 3d": 35, "Se 4p": 4, "the rest": 3}, "shares_of_the_highest_filled_state_percent": {"Se 4p": 65, "Cl 3p": 33, "Mn 3d": 1, "the rest": 1}, "shares_of_the_lowest_empty_state_percent": {"Cl 3p": 58, "Mn 3d": 38, "Se 4p": 1, "the rest": 3}, "other_spins_edge_below_the_valence_band_top_eV": 0.1, "other_spins_edge_above_the_conduction_band_bottom_eV": 1.77, "top_and_bottom_have_opposite_spins": false}, "structure": {"cell": {"a": 5.792, "b": 6.796, "c": 6.821, "alpha": 99.77, "beta": 90.56, "gamma": 102.97}, "sites": [["Rb", "1a", 0, 0, 0], ["Mn", "1a", 0.7956, 0.3853, 0.6931], ["Se", "1a", 0.7516, 0.7843, 0.4267], ["Cl", "1a", 0.5174, 0.1343, 0.7842], ["Cl", "1a", 0.4728, 0.8472, 0.2327], ["Cl", "1a", 0.5541, 0.4123, 0.4243], ["Cl", "1a", 0.9524, 0.4768, 1.008], ["Cl", "1a", 0.9987, 0.1276, 0.4931], ["Cl", "1a", 1.0811, 0.6503, 0.6137]], "relaxed_in": "r²SCAN+U+rVV10 (U = 1.7 eV on Mn)", "starting_structure": "a calculated one from the Alexandria database"}, "ground_state": {"method": "r²SCAN+U+rVV10", "program": "our DFT code", "energy_above_hull_meV_per_atom": 157, "magnetic_order": "ferromagnetic", "kind_of_order_is_decided_in_this_method": false}, "notes_on_the_results": {"notes": ["Part of Se 4p lies far down, among the s bands, which pull its lower mark down to −9.1 eV, and can pull its centre too, which comes out at −3.18 eV, so neither is given as a value.", "The highest energy at which Rb 4p holds most of the states is −9.85 eV, and the next band begins 4.00 eV above that.", "The remaining notes are on the crystal's structure and ground state.", "The crystal's relaxation moved far from the starting structure.", "The magnetic order is undecided, since the lowest states are too close to rank with confidence.", "The electrons with a U may settle in several states, and this is the lowest that a search found in this cell."]}, "run_times": {"this_property": ["Our DFT code, r²SCAN+U+rVV10 single point with density of states (9 atoms, 5×5×5 k-mesh, 810-point k-mesh for the density of states, spin-polarised): 3.2 min on 16 vCPUs (Intel Xeon)."]}}